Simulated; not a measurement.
{"material": "amorphous Hf₀.₈Al₀.₂O₁.₁₆N₀.₅ on 4H-SiC", "family": "amorphous insulators on GaN and silicon carbide", "design": {"channel": "4H-SiC", "host": "Hf", "guest": "Al", "share": 0.2, "nitrogen": 0.3}, "what": "one periodic stack of amorphous Hf₀.₈Al₀.₂O₁.₁₆N₀.₅ and 4H-SiC(0001), with two interfaces", "formula": "Al8Hf30C120H24N22O51Si120", "method": "Quenched from the melt with the learned potential PET-MAD, and partly relaxed in r²SCAN with the channel's inner planes held. The barriers use this stack's line-up, HSE06 edges for the channel, and dielectric-dependent PBE0 edges for the vibrating glass. The channel is two mirrored halves, whose backs are capped with hydrogen and face each other across a gap.", "check_against_measurements": {"summary": "Barriers for holes were compared with 18 photoemission values from three groups, mostly of simple oxides on GaN. A change of insulator within one group's values was 0.63 eV off, against 1.03 eV for predicting no change, but among the metal oxides alone it was hardly better than predicting no change. Barriers for electrons failed the same check (1.6 eV off, no better than no change), and oxynitrides, the interface's own dipole and the other properties are unchecked.", "properties": {"barrier for holes": {"bar": "missed, with an error in a change of 0.63 eV, where 0.5 was allowed and predicting no change gives 1.03", "least_change_taken_as_resolved": "0.65 eV"}}, "failed": {"barrier for electrons": "an error in a change of 1.63 eV, against a bar of 0.50 and 1.60 for predicting no change"}}, "known_limit": "Against 12 measured cases on GaN and SiC, ten of this method's conduction edges were within about 0.8 eV, as often high as low. MgO's was about 3 eV too low, and that of an oxide of Al and Ti 1.5 eV too high. So a change in the barrier for electrons between insulators was no better than predicting none.", "caveats": ["By our own rule, a cell is partly crystallised if its cations' strongest Bragg peak is over half a perfect crystal's. Glassy ones have 0.15 to 0.4 of it, and some lie between.", "The hybrid's gaps of these glasses can miss those of real films by about 2 eV either way. Silica's is 9.9 eV against a measured 8.9 (Afanas'ev and Stesmans, 2000), and MgO's barriers on GaN are 2.3 eV for holes and 0.1 for electrons, against a measured 1.2 and 2.8 (Supardan and colleagues, 2019)."], "against_photoemission": "This very pair wasn't compared. In the check's HfO₂ on 4H-SiC, the insulator's conduction edge over the channel's valence edge is 0.23 eV above one group's measured value, and the barrier for holes is 0.57 eV above one group's measured value. Nitrogen moves the valence edge, and this design may miss by another amount.", "quench_ps": 13.8, "partly_crystallised": false, "strongest_bragg_peak_of_the_cations": 0.352, "barriers_ev": {"electrons": 0.148, "holes": 1.043}, "r2scan_gap_at_one_k_point_ev": 2.655, "largest_force_left_ev_angstrom": 0.054, "structure_from_learned_potential": {"lattice_angstrom": [[9.228, 5.328, 0.0], [-9.228, 5.328, 0.0], [0.0, 0.0, 43.512]], "sites_fractional": [["Si", 0.9997, 0.4952, 0.6297], ["Si", 0.1693, 0.8302, 0.6292], ["Si", 0.0015, 0.9977, 0.6297], ["Si", 0.1667, 0.3307, 0.6308], ["Si", 0.3364, 0.6646, 0.6301], ["Si", 0.3314, 0.1624, 0.6291], ["Si", 0.5015, 0.4983, 0.6292], ["Si", 0.6681, 0.8302, 0.6285], ["Si", 0.5026, 0.0002, 0.6307], ["Si", 0.6667, 0.33, 0.6295], ["Si", 0.8326, 0.6614, 0.6302], ["Si", 0.8354, 0.1618, 0.6309], ["C", 0.1685, 0.6635, 0.616], ["C", 0.3352, 0.998, 0.6154], ["C", 0.1664, 0.1645, 0.6153], ["C", 0.3342, 0.4982, 0.6158], ["C", 0.5003, 0.8327, 0.6159], ["C", 0.4992, 0.3301, 0.6156], ["C", 0.6675, 0.6631, 0.6149], ["C", 0.8353, 0.9971, 0.6154], ["C", 0.669, 0.1643, 0.6162], ["C", 0.8336, 0.4964, 0.6155], ["C", 0.0008, 0.8301, 0.6163], ["C", 0.0001, 0.3293, 0.6157], ["Si", 0.1671, 0.6661, 0.5721], ["Si", 0.3338, 0.9997, 0.5719], ["Si", 0.1664, 0.1665, 0.5719], ["Si", 0.3333, 0.4998, 0.5721], ["Si", 0.4996, 0.8333, 0.572], ["Si", 0.4997, 0.3329, 0.5719], ["Si", 0.6668, 0.6659, 0.5717], ["Si", 0.834, 0.9999, 0.5719], ["Si", 0.6672, 0.1662, 0.5723], ["Si", 0.8333, 0.4993, 0.572], ["Si", 0.9999, 0.8328, 0.5722], ["Si", 0.9998, 0.3324, 0.5722], ["C", 0.1667, 0.5, 0.5576], ["C", 0.3333, 0.8333, 0.5576], ["C", 0.1667, 1.0, 0.5576], ["C", 0.3333, 0.3333, 0.5576], ["C", 0.5, 0.6667, 0.5576], ["C", 0.5, 0.1667, 0.5576], ["C", 0.6667, 0.5, 0.5576], ["C", 0.8333, 0.8333, 0.5576], ["C", 0.6667, 1.0, 0.5576], ["C", 0.8333, 0.3333, 0.5576], ["C", 0.0, 0.6667, 0.5576], ["C", 0.0, 0.1667, 0.5576], ["Si", 0.1667, 0.5, 0.5141], ["Si", 0.3333, 0.8333, 0.5141], ["Si", 0.1667, 1.0, 0.5141], ["Si", 0.3333, 0.3333, 0.5141], ["Si", 0.5, 0.6667, 0.5141], ["Si", 0.5, 0.1667, 0.5141], ["Si", 0.6667, 0.5, 0.5141], ["Si", 0.8333, 0.8333, 0.5141], ["Si", 0.6667, 1.0, 0.5141], ["Si", 0.8333, 0.3333, 0.5141], ["Si", 0.0, 0.6667, 0.5141], ["Si", 0.0, 0.1667, 0.5141], ["C", 0.1667, 0.6667, 0.4996], ["C", 0.3333, 0.0, 0.4996], ["C", 0.1667, 0.1667, 0.4996], ["C", 0.3333, 0.5, 0.4996], ["C", 0.5, 0.8333, 0.4996], ["C", 0.5, 0.3333, 0.4996], ["C", 0.6667, 0.6667, 0.4996], ["C", 0.8333, 0.0, 0.4996], ["C", 0.6667, 0.1667, 0.4996], ["C", 0.8333, 0.5, 0.4996], ["C", 0.0, 0.8333, 0.4996], ["C", 0.0, 0.3333, 0.4996], ["Si", 0.1667, 0.6667, 0.4562], ["Si", 0.3333, 0.0, 0.4562], ["Si", 0.1667, 0.1667, 0.4562], ["Si", 0.3333, 0.5, 0.4562], ["Si", 0.5, 0.8333, 0.4562], ["Si", 0.5, 0.3333, 0.4562], ["Si", 0.6667, 0.6667, 0.4562], ["Si", 0.8333, 0.0, 0.4562], ["Si", 0.6667, 0.1667, 0.4562], ["Si", 0.8333, 0.5, 0.4562], ["Si", 0.0, 0.8333, 0.4562], ["Si", 0.0, 0.3333, 0.4562], ["C", 1.0, 0.5, 0.4419], ["C", 0.1667, 0.8333, 0.4419], ["C", 0.0, 0.0, 0.4419], ["C", 0.1667, 0.3333, 0.4419], ["C", 0.3333, 0.6667, 0.4419], ["C", 0.3333, 0.1667, 0.4419], ["C", 0.5, 0.5, 0.4419], ["C", 0.6667, 0.8333, 0.4419], ["C", 0.5, 1.0, 0.4419], ["C", 0.6667, 0.3333, 0.4419], ["C", 0.8333, 0.6667, 0.4419], ["C", 0.8333, 0.1667, 0.4419], ["Si", 1.0, 0.5, 0.3983], ["Si", 0.1667, 0.8333, 0.3983], ["Si", 0.0, 0.0, 0.3983], ["Si", 0.1667, 0.3333, 0.3983], ["Si", 0.3333, 0.6667, 0.3983], ["Si", 0.3333, 0.1667, 0.3983], ["Si", 0.5, 0.5, 0.3983], ["Si", 0.6667, 0.8333, 0.3983], ["Si", 0.5, 1.0, 0.3983], ["Si", 0.6667, 0.3333, 0.3983], ["Si", 0.8333, 0.6667, 0.3983], ["Si", 0.8333, 0.1667, 0.3983], ["C", 0.1667, 0.6667, 0.3838], ["C", 0.3333, 0.0, 0.3838], ["C", 0.1667, 0.1667, 0.3838], ["C", 0.3333, 0.5, 0.3838], ["C", 0.5, 0.8333, 0.3838], ["C", 0.5, 0.3333, 0.3838], ["C", 0.6667, 0.6667, 0.3838], ["C", 0.8333, 0.0, 0.3838], ["C", 0.6667, 0.1667, 0.3838], ["C", 0.8333, 0.5, 0.3838], ["C", 0.0, 0.8333, 0.3838], ["C", 0.0, 0.3333, 0.3838], ["H", 0.1667, 0.6667, 0.3593], ["H", 0.3333, 0.0, 0.3593], ["H", 0.1667, 0.1667, 0.3593], ["H", 0.3333, 0.5, 0.3593], ["H", 0.5, 0.8333, 0.3593], ["H", 0.5, 0.3333, 0.3593], ["H", 0.6667, 0.6667, 0.3593], ["H", 0.8333, 0.0, 0.3593], ["H", 0.6667, 0.1667, 0.3593], ["H", 0.8333, 0.5, 0.3593], ["H", 0.0, 0.8333, 0.3593], ["H", 0.0, 0.3333, 0.3593], ["Si", 0.9969, 0.5075, 0.0003], ["Si", 0.1631, 0.8366, 0.9984], ["Si", 0.999, 0.0049, 0.0004], ["Si", 0.1636, 0.3412, 0.9992], ["Si", 0.3269, 0.6728, 0.9991], ["Si", 0.3338, 0.1748, 0.9996], ["Si", 0.4996, 0.51, 0.998], ["Si", 0.6627, 0.8413, 0.9992], ["Si", 0.4978, 0.0066, 0.9996], ["Si", 0.6676, 0.3398, 0.0005], ["Si", 0.8279, 0.6748, 0.9983], ["Si", 0.8293, 0.1698, 0.001], ["C", 0.1648, 0.6727, 0.0148], ["C", 0.3303, 0.0055, 0.0133], ["C", 0.1657, 0.1731, 0.0136], ["C", 0.332, 0.5067, 0.0131], ["C", 0.4961, 0.8378, 0.0137], ["C", 0.4995, 0.3413, 0.0137], ["C", 0.6637, 0.6739, 0.0135], ["C", 0.8314, 0.0032, 0.014], ["C", 0.6641, 0.1714, 0.0148], ["C", 0.8304, 0.5086, 0.014], ["C", 0.9968, 0.8372, 0.0137], ["C", 0.997, 0.3379, 0.0147], ["Si", 0.1668, 0.6678, 0.0578], ["Si", 0.3327, 0.0009, 0.0573], ["Si", 0.1666, 0.1677, 0.0576], ["Si", 0.3333, 0.5014, 0.0572], ["Si", 0.499, 0.8336, 0.0575], ["Si", 0.4999, 0.335, 0.0575], ["Si", 0.6661, 0.6676, 0.0574], ["Si", 0.833, 0.0001, 0.0578], ["Si", 0.6662, 0.1675, 0.058], ["Si", 0.8329, 0.502, 0.0576], ["Si", 0.9993, 0.8334, 0.0574], ["Si", 0.9998, 0.3342, 0.0578], ["C", 0.1667, 0.5, 0.0722], ["C", 0.3333, 0.8333, 0.0722], ["C", 0.1667, 1.0, 0.0722], ["C", 0.3333, 0.3333, 0.0722], ["C", 0.5, 0.6667, 0.0722], ["C", 0.5, 0.1667, 0.0722], ["C", 0.6667, 0.5, 0.0722], ["C", 0.8333, 0.8333, 0.0722], ["C", 0.6667, 1.0, 0.0722], ["C", 0.8333, 0.3333, 0.0722], ["C", 0.0, 0.6667, 0.0722], ["C", 0.0, 0.1667, 0.0722], ["Si", 0.1667, 0.5, 0.1157], ["Si", 0.3333, 0.8333, 0.1157], ["Si", 0.1667, 1.0, 0.1157], ["Si", 0.3333, 0.3333, 0.1157], ["Si", 0.5, 0.6667, 0.1157], ["Si", 0.5, 0.1667, 0.1157], ["Si", 0.6667, 0.5, 0.1157], ["Si", 0.8333, 0.8333, 0.1157], ["Si", 0.6667, 1.0, 0.1157], ["Si", 0.8333, 0.3333, 0.1157], ["Si", 0.0, 0.6667, 0.1157], ["Si", 0.0, 0.1667, 0.1157], ["C", 0.1667, 0.6667, 0.1302], ["C", 0.3333, 0.0, 0.1302], ["C", 0.1667, 0.1667, 0.1302], ["C", 0.3333, 0.5, 0.1302], ["C", 0.5, 0.8333, 0.1302], ["C", 0.5, 0.3333, 0.1302], ["C", 0.6667, 0.6667, 0.1302], ["C", 0.8333, 0.0, 0.1302], ["C", 0.6667, 0.1667, 0.1302], ["C", 0.8333, 0.5, 0.1302], ["C", 0.0, 0.8333, 0.1302], ["C", 0.0, 0.3333, 0.1302], ["Si", 0.1667, 0.6667, 0.1736], ["Si", 0.3333, 0.0, 0.1736], ["Si", 0.1667, 0.1667, 0.1736], ["Si", 0.3333, 0.5, 0.1736], ["Si", 0.5, 0.8333, 0.1736], ["Si", 0.5, 0.3333, 0.1736], ["Si", 0.6667, 0.6667, 0.1736], ["Si", 0.8333, 0.0, 0.1736], ["Si", 0.6667, 0.1667, 0.1736], ["Si", 0.8333, 0.5, 0.1736], ["Si", 0.0, 0.8333, 0.1736], ["Si", 0.0, 0.3333, 0.1736], ["C", 1.0, 0.5, 0.1879], ["C", 0.1667, 0.8333, 0.1879], ["C", 0.0, 0.0, 0.1879], ["C", 0.1667, 0.3333, 0.1879], ["C", 0.3333, 0.6667, 0.1879], ["C", 0.3333, 0.1667, 0.1879], ["C", 0.5, 0.5, 0.1879], ["C", 0.6667, 0.8333, 0.1879], ["C", 0.5, 1.0, 0.1879], ["C", 0.6667, 0.3333, 0.1879], ["C", 0.8333, 0.6667, 0.1879], ["C", 0.8333, 0.1667, 0.1879], ["Si", 1.0, 0.5, 0.2315], ["Si", 0.1667, 0.8333, 0.2315], ["Si", 0.0, 0.0, 0.2315], ["Si", 0.1667, 0.3333, 0.2315], ["Si", 0.3333, 0.6667, 0.2315], ["Si", 0.3333, 0.1667, 0.2315], ["Si", 0.5, 0.5, 0.2315], ["Si", 0.6667, 0.8333, 0.2315], ["Si", 0.5, 1.0, 0.2315], ["Si", 0.6667, 0.3333, 0.2315], ["Si", 0.8333, 0.6667, 0.2315], ["Si", 0.8333, 0.1667, 0.2315], ["C", 0.1667, 0.6667, 0.246], ["C", 0.3333, 0.0, 0.246], ["C", 0.1667, 0.1667, 0.246], ["C", 0.3333, 0.5, 0.246], ["C", 0.5, 0.8333, 0.246], ["C", 0.5, 0.3333, 0.246], ["C", 0.6667, 0.6667, 0.246], ["C", 0.8333, 0.0, 0.246], ["C", 0.6667, 0.1667, 0.246], ["C", 0.8333, 0.5, 0.246], ["C", 0.0, 0.8333, 0.246], ["C", 0.0, 0.3333, 0.246], ["H", 0.1667, 0.6667, 0.2705], ["H", 0.3333, 0.0, 0.2705], ["H", 0.1667, 0.1667, 0.2705], ["H", 0.3333, 0.5, 0.2705], ["H", 0.5, 0.8333, 0.2705], ["H", 0.5, 0.3333, 0.2705], ["H", 0.6667, 0.6667, 0.2705], ["H", 0.8333, 0.0, 0.2705], ["H", 0.6667, 0.1667, 0.2705], ["H", 0.8333, 0.5, 0.2705], ["H", 0.0, 0.8333, 0.2705], ["H", 0.0, 0.3333, 0.2705], ["O", 0.6584, 0.3259, 0.6673], ["O", 0.5019, 0.0067, 0.9625], ["Hf", 0.0789, 0.6905, 0.7566], ["Hf", 0.8461, 0.4972, 0.8132], ["Hf", 0.1584, 0.9695, 0.6974], ["O", 0.9358, 0.7241, 0.793], ["Hf", 0.7847, 0.1071, 0.8146], ["O", 0.6554, 0.8456, 0.9607], ["Hf", 0.0566, 0.392, 0.8725], ["Al", 0.0442, 0.6997, 0.866], ["Al", 0.4421, 0.6744, 0.8699], ["Hf", 0.9536, 0.1164, 0.701], ["O", 0.813, 0.6964, 0.9594], ["O", 0.173, 0.1519, 0.7199], ["N", 0.5896, 0.9207, 0.8042], ["O", 0.3444, 0.6653, 0.6693], ["N", 0.8688, 0.1219, 0.7743], ["Al", 0.5632, 0.7314, 0.8106], ["N", 0.9537, 0.0142, 0.8399], ["O", 0.1655, 0.8755, 0.8477], ["N", 0.126, 0.0092, 0.9031], ["N", 0.5086, 0.5255, 0.9572], ["O", 0.8656, 0.3626, 0.9006], ["O", 0.2418, 0.7643, 0.7896], ["Hf", 0.1841, 0.5609, 0.8097], ["N", 0.1731, 0.3331, 0.6703], ["O", 0.3872, 0.5817, 0.794], ["O", 0.1493, 0.5289, 0.9119], ["O", 0.0135, 0.0029, 0.6684], ["N", 0.35, 0.0163, 0.7203], ["O", 0.1278, 0.3581, 0.8283], ["O", 0.6656, 0.3423, 0.9628], ["N", 0.3363, 0.2841, 0.7825], ["O", 0.6468, 0.6083, 0.7256], ["Al", 0.4218, 0.4034, 0.8741], ["O", 0.6322, 0.4597, 0.7911], ["N", 0.1788, 0.6629, 0.7211], ["Al", 0.7195, 0.6637, 0.8728], ["O", 0.6834, 0.0336, 0.8963], ["O", 0.8404, 0.1471, 0.6683], ["O", 0.0087, 0.0061, 0.9617], ["N", 0.8278, 0.9264, 0.7251], ["O", 0.037, 0.6968, 0.906], ["O", 0.5007, 0.4973, 0.6679], ["Hf", 0.5205, 0.2648, 0.8136], ["O", 0.503, 0.0068, 0.669], ["Hf", 0.3286, 0.5199, 0.9297], ["Hf", 0.2662, 0.0847, 0.7616], ["N", 0.1489, 0.8228, 0.9594], ["N", 0.9943, 0.5095, 0.9618], ["Hf", 0.8475, 0.2903, 0.7575], ["O", 0.7956, 0.802, 0.9042], ["O", 0.3417, 0.1955, 0.961], ["N", 0.736, 0.2704, 0.7993], ["O", 0.5115, 0.3259, 0.7173], ["O", 0.6009, 0.4997, 0.895], ["O", 0.3405, 0.3308, 0.9118], ["Hf", 0.567, 0.1706, 0.7047], ["O", 0.8818, 0.6982, 0.8517], ["O", 0.3494, 0.7263, 0.8427], ["Hf", 0.4883, 0.5042, 0.7661], ["O", 0.182, 0.8377, 0.6673], ["Hf", 0.7314, 0.4998, 0.7014], ["Hf", 0.8374, 0.7694, 0.7512], ["N", 0.5015, 0.8116, 0.7246], ["Hf", 0.6747, 0.9346, 0.7543], ["Hf", 0.3528, 0.8327, 0.7019], ["Hf", 0.5454, 0.6884, 0.6982], ["Al", 0.6542, 0.7067, 0.9376], ["Hf", 0.8835, 0.0307, 0.8827], ["O", 0.006, 0.4931, 0.6672], ["O", 0.3218, 0.1551, 0.6674], ["Hf", 0.4034, 0.9117, 0.8175], ["O", 0.3632, 0.4921, 0.7233], ["N", 0.4976, 0.712, 0.9108], ["Hf", 0.1351, 0.4801, 0.6975], ["O", 0.824, 0.165, 0.9635], ["O", 0.5101, 0.2016, 0.9026], ["O", 0.6628, 0.8199, 0.6655], ["O", 0.0799, 0.8889, 0.7411], ["O", 0.3068, 0.4857, 0.8756], ["N", 0.6635, 0.7362, 0.7763], ["N", 0.0036, 0.4946, 0.7799], ["Hf", 0.0031, 0.8352, 0.9328], ["O", 0.688, 0.3788, 0.848], ["O", 0.66, 0.1031, 0.7354], ["Hf", 0.1807, 0.2023, 0.8201], ["Hf", 0.3093, 0.0378, 0.8811], ["Hf", 0.52, 0.9083, 0.9259], ["Hf", 0.9614, 0.333, 0.9397], ["Hf", 0.686, 0.2281, 0.878], ["O", 0.4157, 0.0739, 0.7883], ["Hf", 0.5253, 0.3511, 0.9358], ["O", 0.7665, 0.3519, 0.7206], ["O", 0.3596, 0.9003, 0.9008], ["O", 0.4957, 0.0847, 0.8472], ["Hf", 0.3351, 0.3263, 0.6958], ["O", 0.888, 0.6247, 0.7322], ["O", 0.3125, 0.6728, 0.9599], ["Al", 0.999, 0.8695, 0.8245], ["O", 0.8582, 0.2055, 0.8565], ["N", 0.0275, 0.2192, 0.9033], ["N", 0.5853, 0.6688, 0.8481], ["N", 0.0321, 0.5461, 0.8441], ["Al", 0.1338, 0.6591, 0.9392], ["N", 0.3524, 0.2441, 0.8481], ["O", 0.1258, 0.01, 0.7971], ["Hf", 0.1552, 0.1734, 0.9332], ["N", 0.1596, 0.346, 0.9593], ["O", 0.8242, 0.6463, 0.6675], ["O", 0.0032, 0.3073, 0.7226]]}, "structure_after_r2scan": {"lattice_angstrom": [[9.228, 5.328, 0.0], [-9.228, 5.328, 0.0], [0.0, 0.0, 43.512]], "sites_fractional": [["Si", 0.0008, 0.4947, 0.63], ["Si", 0.1701, 0.8296, 0.6293], ["Si", 0.0026, 0.9967, 0.6297], ["Si", 0.1673, 0.3292, 0.631], ["Si", 0.337, 0.6637, 0.6301], ["Si", 0.3322, 0.1613, 0.629], ["Si", 0.502, 0.4969, 0.629], ["Si", 0.6691, 0.8294, 0.629], ["Si", 0.5035, 0.9993, 0.6304], ["Si", 0.6676, 0.3296, 0.6293], ["Si", 0.8335, 0.6609, 0.6304], ["Si", 0.836, 0.1616, 0.6308], ["C", 0.1691, 0.663, 0.616], ["C", 0.3358, 0.9972, 0.6153], ["C", 0.1672, 0.1636, 0.6152], ["C", 0.3347, 0.4973, 0.6158], ["C", 0.5014, 0.8318, 0.6159], ["C", 0.4999, 0.3293, 0.6154], ["C", 0.6683, 0.6626, 0.615], ["C", 0.8358, 0.9963, 0.6155], ["C", 0.6696, 0.1638, 0.6161], ["C", 0.8348, 0.4962, 0.6156], ["C", 0.0016, 0.8293, 0.6163], ["C", 0.0008, 0.329, 0.6157], ["Si", 0.1672, 0.6659, 0.5722], ["Si", 0.3339, 0.9996, 0.5719], ["Si", 0.1664, 0.1663, 0.572], ["Si", 0.3332, 0.4995, 0.5722], ["Si", 0.4998, 0.8331, 0.5722], ["Si", 0.4997, 0.3327, 0.5719], ["Si", 0.6669, 0.6658, 0.5719], ["Si", 0.8341, 0.9996, 0.5721], ["Si", 0.6674, 0.1661, 0.5723], ["Si", 0.8336, 0.4992, 0.5721], ["Si", 1.0, 0.8326, 0.5723], ["Si", 0.9999, 0.3323, 0.5723], ["C", 0.1667, 0.5, 0.5576], ["C", 0.3333, 0.8333, 0.5576], ["C", 0.1667, 1.0, 0.5576], ["C", 0.3333, 0.3333, 0.5576], ["C", 0.5, 0.6667, 0.5576], ["C", 0.5, 0.1667, 0.5576], ["C", 0.6667, 0.5, 0.5576], ["C", 0.8333, 0.8333, 0.5576], ["C", 0.6667, 1.0, 0.5576], ["C", 0.8333, 0.3333, 0.5576], ["C", 0.0, 0.6667, 0.5576], ["C", 0.0, 0.1667, 0.5576], ["Si", 0.1667, 0.5, 0.5141], ["Si", 0.3333, 0.8333, 0.5141], ["Si", 0.1667, 1.0, 0.5141], ["Si", 0.3333, 0.3333, 0.5141], ["Si", 0.5, 0.6667, 0.5141], ["Si", 0.5, 0.1667, 0.5141], ["Si", 0.6667, 0.5, 0.5141], ["Si", 0.8333, 0.8333, 0.5141], ["Si", 0.6667, 1.0, 0.5141], ["Si", 0.8333, 0.3333, 0.5141], ["Si", 0.0, 0.6667, 0.5141], ["Si", 0.0, 0.1667, 0.5141], ["C", 0.1667, 0.6667, 0.4996], ["C", 0.3333, 0.0, 0.4996], ["C", 0.1667, 0.1667, 0.4996], ["C", 0.3333, 0.5, 0.4996], ["C", 0.5, 0.8333, 0.4996], ["C", 0.5, 0.3333, 0.4996], ["C", 0.6667, 0.6667, 0.4996], ["C", 0.8333, 0.0, 0.4996], ["C", 0.6667, 0.1667, 0.4996], ["C", 0.8333, 0.5, 0.4996], ["C", 0.0, 0.8333, 0.4996], ["C", 0.0, 0.3333, 0.4996], ["Si", 0.1667, 0.6667, 0.4562], ["Si", 0.3333, 0.0, 0.4562], ["Si", 0.1667, 0.1667, 0.4562], ["Si", 0.3333, 0.5, 0.4562], ["Si", 0.5, 0.8333, 0.4562], ["Si", 0.5, 0.3333, 0.4562], ["Si", 0.6667, 0.6667, 0.4562], ["Si", 0.8333, 0.0, 0.4562], ["Si", 0.6667, 0.1667, 0.4562], ["Si", 0.8333, 0.5, 0.4562], ["Si", 0.0, 0.8333, 0.4562], ["Si", 0.0, 0.3333, 0.4562], ["C", 1.0, 0.5, 0.4419], ["C", 0.1667, 0.8333, 0.4419], ["C", 0.0, 0.0, 0.4419], ["C", 0.1667, 0.3333, 0.4419], ["C", 0.3333, 0.6667, 0.4419], ["C", 0.3333, 0.1667, 0.4419], ["C", 0.5, 0.5, 0.4419], ["C", 0.6667, 0.8333, 0.4419], ["C", 0.5, 1.0, 0.4419], ["C", 0.6667, 0.3333, 0.4419], ["C", 0.8333, 0.6667, 0.4419], ["C", 0.8333, 0.1667, 0.4419], ["Si", 1.0, 0.5, 0.3983], ["Si", 0.1667, 0.8333, 0.3983], ["Si", 0.0, 0.0, 0.3983], ["Si", 0.1667, 0.3333, 0.3983], ["Si", 0.3333, 0.6667, 0.3983], ["Si", 0.3333, 0.1667, 0.3983], ["Si", 0.5, 0.5, 0.3983], ["Si", 0.6667, 0.8333, 0.3983], ["Si", 0.5, 1.0, 0.3983], ["Si", 0.6667, 0.3333, 0.3983], ["Si", 0.8333, 0.6667, 0.3983], ["Si", 0.8333, 0.1667, 0.3983], ["C", 0.1667, 0.6667, 0.3838], ["C", 0.3333, 0.0, 0.3838], ["C", 0.1667, 0.1667, 0.3838], ["C", 0.3333, 0.5, 0.3838], ["C", 0.5, 0.8333, 0.3838], ["C", 0.5, 0.3333, 0.3838], ["C", 0.6667, 0.6667, 0.3838], ["C", 0.8333, 0.0, 0.3838], ["C", 0.6667, 0.1667, 0.3838], ["C", 0.8333, 0.5, 0.3838], ["C", 0.0, 0.8333, 0.3838], ["C", 0.0, 0.3333, 0.3838], ["H", 0.1667, 0.6667, 0.3593], ["H", 0.3333, 0.0, 0.3593], ["H", 0.1667, 0.1667, 0.3593], ["H", 0.3333, 0.5, 0.3593], ["H", 0.5, 0.8333, 0.3593], ["H", 0.5, 0.3333, 0.3593], ["H", 0.6667, 0.6667, 0.3593], ["H", 0.8333, 0.0, 0.3593], ["H", 0.6667, 0.1667, 0.3593], ["H", 0.8333, 0.5, 0.3593], ["H", 0.0, 0.8333, 0.3593], ["H", 0.0, 0.3333, 0.3593], ["Si", 0.997, 0.5039, 0.0003], ["Si", 0.1633, 0.8326, 0.9989], ["Si", 0.9995, 0.0017, 0.0006], ["Si", 0.1639, 0.3379, 0.9991], ["Si", 0.3276, 0.6698, 0.9993], ["Si", 0.3347, 0.1721, 0.0002], ["Si", 0.5011, 0.5077, 0.9982], ["Si", 0.6634, 0.839, 0.9998], ["Si", 0.4983, 0.0039, 0.0001], ["Si", 0.668, 0.3369, 0.001], ["Si", 0.8285, 0.6727, 0.999], ["Si", 0.8297, 0.1675, 0.0014], ["C", 0.1651, 0.6691, 0.015], ["C", 0.3307, 0.0029, 0.0135], ["C", 0.1661, 0.1703, 0.0137], ["C", 0.3327, 0.5042, 0.0131], ["C", 0.4963, 0.8354, 0.014], ["C", 0.5004, 0.339, 0.014], ["C", 0.6642, 0.672, 0.0141], ["C", 0.8323, 0.0014, 0.0142], ["C", 0.6647, 0.1691, 0.0151], ["C", 0.8311, 0.5064, 0.0141], ["C", 0.9975, 0.835, 0.0142], ["C", 0.9974, 0.3353, 0.0148], ["Si", 0.1666, 0.6671, 0.0578], ["Si", 0.3326, 0.0002, 0.0574], ["Si", 0.1665, 0.1673, 0.0576], ["Si", 0.3333, 0.5008, 0.0572], ["Si", 0.4989, 0.8331, 0.0576], ["Si", 0.5, 0.3346, 0.0576], ["Si", 0.6661, 0.6673, 0.0576], ["Si", 0.8332, 0.9998, 0.0579], ["Si", 0.6662, 0.1671, 0.0581], ["Si", 0.8331, 0.5016, 0.0576], ["Si", 0.9994, 0.833, 0.0576], ["Si", 0.9999, 0.3338, 0.0578], ["C", 0.1667, 0.5, 0.0722], ["C", 0.3333, 0.8333, 0.0722], ["C", 0.1667, 1.0, 0.0722], ["C", 0.3333, 0.3333, 0.0722], ["C", 0.5, 0.6667, 0.0722], ["C", 0.5, 0.1667, 0.0722], ["C", 0.6667, 0.5, 0.0722], ["C", 0.8333, 0.8333, 0.0722], ["C", 0.6667, 1.0, 0.0722], ["C", 0.8333, 0.3333, 0.0722], ["C", 0.0, 0.6667, 0.0722], ["C", 0.0, 0.1667, 0.0722], ["Si", 0.1667, 0.5, 0.1157], ["Si", 0.3333, 0.8333, 0.1157], ["Si", 0.1667, 1.0, 0.1157], ["Si", 0.3333, 0.3333, 0.1157], ["Si", 0.5, 0.6667, 0.1157], ["Si", 0.5, 0.1667, 0.1157], ["Si", 0.6667, 0.5, 0.1157], ["Si", 0.8333, 0.8333, 0.1157], ["Si", 0.6667, 1.0, 0.1157], ["Si", 0.8333, 0.3333, 0.1157], ["Si", 0.0, 0.6667, 0.1157], ["Si", 0.0, 0.1667, 0.1157], ["C", 0.1667, 0.6667, 0.1302], ["C", 0.3333, 0.0, 0.1302], ["C", 0.1667, 0.1667, 0.1302], ["C", 0.3333, 0.5, 0.1302], ["C", 0.5, 0.8333, 0.1302], ["C", 0.5, 0.3333, 0.1302], ["C", 0.6667, 0.6667, 0.1302], ["C", 0.8333, 0.0, 0.1302], ["C", 0.6667, 0.1667, 0.1302], ["C", 0.8333, 0.5, 0.1302], ["C", 0.0, 0.8333, 0.1302], ["C", 0.0, 0.3333, 0.1302], ["Si", 0.1667, 0.6667, 0.1736], ["Si", 0.3333, 0.0, 0.1736], ["Si", 0.1667, 0.1667, 0.1736], ["Si", 0.3333, 0.5, 0.1736], ["Si", 0.5, 0.8333, 0.1736], ["Si", 0.5, 0.3333, 0.1736], ["Si", 0.6667, 0.6667, 0.1736], ["Si", 0.8333, 0.0, 0.1736], ["Si", 0.6667, 0.1667, 0.1736], ["Si", 0.8333, 0.5, 0.1736], ["Si", 0.0, 0.8333, 0.1736], ["Si", 0.0, 0.3333, 0.1736], ["C", 1.0, 0.5, 0.1879], ["C", 0.1667, 0.8333, 0.1879], ["C", 0.0, 0.0, 0.1879], ["C", 0.1667, 0.3333, 0.1879], ["C", 0.3333, 0.6667, 0.1879], ["C", 0.3333, 0.1667, 0.1879], ["C", 0.5, 0.5, 0.1879], ["C", 0.6667, 0.8333, 0.1879], ["C", 0.5, 1.0, 0.1879], ["C", 0.6667, 0.3333, 0.1879], ["C", 0.8333, 0.6667, 0.1879], ["C", 0.8333, 0.1667, 0.1879], ["Si", 1.0, 0.5, 0.2315], ["Si", 0.1667, 0.8333, 0.2315], ["Si", 0.0, 0.0, 0.2315], ["Si", 0.1667, 0.3333, 0.2315], ["Si", 0.3333, 0.6667, 0.2315], ["Si", 0.3333, 0.1667, 0.2315], ["Si", 0.5, 0.5, 0.2315], ["Si", 0.6667, 0.8333, 0.2315], ["Si", 0.5, 1.0, 0.2315], ["Si", 0.6667, 0.3333, 0.2315], ["Si", 0.8333, 0.6667, 0.2315], ["Si", 0.8333, 0.1667, 0.2315], ["C", 0.1667, 0.6667, 0.246], ["C", 0.3333, 0.0, 0.246], ["C", 0.1667, 0.1667, 0.246], ["C", 0.3333, 0.5, 0.246], ["C", 0.5, 0.8333, 0.246], ["C", 0.5, 0.3333, 0.246], ["C", 0.6667, 0.6667, 0.246], ["C", 0.8333, 0.0, 0.246], ["C", 0.6667, 0.1667, 0.246], ["C", 0.8333, 0.5, 0.246], ["C", 0.0, 0.8333, 0.246], ["C", 0.0, 0.3333, 0.246], ["H", 0.1667, 0.6667, 0.2705], ["H", 0.3333, 0.0, 0.2705], ["H", 0.1667, 0.1667, 0.2705], ["H", 0.3333, 0.5, 0.2705], ["H", 0.5, 0.8333, 0.2705], ["H", 0.5, 0.3333, 0.2705], ["H", 0.6667, 0.6667, 0.2705], ["H", 0.8333, 0.0, 0.2705], ["H", 0.6667, 0.1667, 0.2705], ["H", 0.8333, 0.5, 0.2705], ["H", 0.0, 0.8333, 0.2705], ["H", 0.0, 0.3333, 0.2705], ["O", 0.6605, 0.326, 0.6669], ["O", 0.5027, 0.0043, 0.963], ["Hf", 0.0801, 0.6848, 0.7565], ["Hf", 0.8461, 0.4984, 0.8132], ["Hf", 0.1599, 0.9667, 0.6975], ["O", 0.9389, 0.7207, 0.7936], ["Hf", 0.7467, 0.1143, 0.8139], ["O", 0.6567, 0.8421, 0.9616], ["Hf", 0.0567, 0.3835, 0.8723], ["Al", 0.0478, 0.6916, 0.8664], ["Al", 0.4522, 0.6778, 0.87], ["Hf", 0.9585, 0.1178, 0.7], ["O", 0.815, 0.694, 0.9605], ["O", 0.1757, 0.1494, 0.7198], ["N", 0.5747, 0.9136, 0.8007], ["O", 0.3443, 0.6629, 0.6693], ["N", 0.8567, 0.1232, 0.7779], ["Al", 0.5697, 0.7382, 0.8102], ["N", 0.9873, 0.0134, 0.8435], ["O", 0.1731, 0.8676, 0.8478], ["N", 0.1385, 0.0036, 0.9055], ["N", 0.5123, 0.5223, 0.9575], ["O", 0.8718, 0.3564, 0.8996], ["O", 0.2388, 0.7551, 0.7897], ["Hf", 0.1858, 0.5538, 0.8099], ["N", 0.1728, 0.3281, 0.6705], ["O", 0.3939, 0.5788, 0.7954], ["O", 0.153, 0.5219, 0.9117], ["O", 0.0151, 0.0006, 0.6682], ["N", 0.3541, 0.0158, 0.72], ["O", 0.1337, 0.353, 0.8291], ["O", 0.6663, 0.3383, 0.9632], ["N", 0.3472, 0.283, 0.7834], ["O", 0.6496, 0.6094, 0.7255], ["Al", 0.4179, 0.3865, 0.8755], ["O", 0.6331, 0.4699, 0.7946], ["N", 0.1835, 0.6609, 0.7215], ["Al", 0.7244, 0.666, 0.8726], ["O", 0.6871, 0.0351, 0.8988], ["O", 0.8405, 0.1478, 0.6683], ["O", 0.0105, 0.9998, 0.962], ["N", 0.8421, 0.9357, 0.7267], ["O", 0.0421, 0.6913, 0.9064], ["O", 0.5002, 0.4931, 0.6675], ["Hf", 0.5197, 0.264, 0.8128], ["O", 0.5046, 0.0048, 0.6687], ["Hf", 0.333, 0.5167, 0.9292], ["Hf", 0.2697, 0.0842, 0.7615], ["N", 0.1477, 0.8131, 0.9602], ["N", 0.9961, 0.5026, 0.9617], ["Hf", 0.8523, 0.2917, 0.7563], ["O", 0.8008, 0.7967, 0.9054], ["O", 0.3444, 0.1933, 0.9617], ["N", 0.7233, 0.2783, 0.7953], ["O", 0.5159, 0.3253, 0.7169], ["O", 0.599, 0.4966, 0.8928], ["O", 0.3407, 0.3254, 0.913], ["Hf", 0.5722, 0.1693, 0.7035], ["O", 0.887, 0.6928, 0.8523], ["O", 0.3489, 0.7196, 0.843], ["Hf", 0.4933, 0.5049, 0.767], ["O", 0.1834, 0.8365, 0.6674], ["Hf", 0.7337, 0.4992, 0.7014], ["Hf", 0.8418, 0.7707, 0.7512], ["N", 0.504, 0.8066, 0.7244], ["Hf", 0.6769, 0.9343, 0.7542], ["Hf", 0.3563, 0.8306, 0.702], ["Hf", 0.5433, 0.6816, 0.6978], ["Al", 0.6573, 0.7052, 0.9381], ["Hf", 0.8826, 0.0251, 0.881], ["O", 0.0094, 0.4927, 0.6675], ["O", 0.3239, 0.1542, 0.6672], ["Hf", 0.394, 0.9017, 0.8179], ["O", 0.3614, 0.488, 0.7228], ["N", 0.5029, 0.7096, 0.9117], ["Hf", 0.1403, 0.4796, 0.6975], ["O", 0.8257, 0.1634, 0.9639], ["O", 0.5116, 0.1992, 0.9029], ["O", 0.6646, 0.8185, 0.666], ["O", 0.0846, 0.8833, 0.7408], ["O", 0.322, 0.4861, 0.8754], ["N", 0.6693, 0.7379, 0.7762], ["N", 0.0034, 0.4897, 0.7807], ["Hf", 0.0044, 0.8264, 0.9332], ["O", 0.696, 0.3721, 0.848], ["O", 0.6694, 0.1015, 0.7329], ["Hf", 0.1763, 0.1897, 0.8219], ["Hf", 0.3101, 0.0306, 0.8815], ["Hf", 0.5239, 0.9048, 0.927], ["Hf", 0.9633, 0.3272, 0.9395], ["Hf", 0.6853, 0.2219, 0.879], ["O", 0.4104, 0.0672, 0.7894], ["Hf", 0.5251, 0.3457, 0.9366], ["O", 0.7697, 0.3509, 0.7196], ["O", 0.3658, 0.8962, 0.9009], ["O", 0.5198, 0.0825, 0.8456], ["Hf", 0.3378, 0.3228, 0.6959], ["O", 0.8874, 0.6197, 0.733], ["O", 0.3137, 0.6679, 0.9602], ["Al", 0.009, 0.8647, 0.8248], ["O", 0.8533, 0.188, 0.855], ["N", 0.028, 0.2096, 0.9028], ["N", 0.6144, 0.713, 0.849], ["N", 0.0343, 0.538, 0.8443], ["Al", 0.1368, 0.6528, 0.9395], ["N", 0.3531, 0.2296, 0.8494], ["O", 0.1262, 0.0047, 0.796], ["Hf", 0.1553, 0.1662, 0.9337], ["N", 0.1611, 0.341, 0.9592], ["O", 0.8264, 0.6471, 0.6677], ["O", 0.0097, 0.3059, 0.7232]]}, "definitions": "The barrier for holes is the channel's valence edge less the insulator's, and that for electrons is the insulator's conduction edge less the channel's. By our own rule, the glass's valence edge passes over one filled level for every 20 anions, which in oxides usually puts it 0.2 to 0.7 eV under the highest, and with nitrogen can put it further. Its conduction edge passes over up to as many empty levels that are spread over fewer than ten atoms.", "run_times": ["r²SCAN and HSE06 on the channel's crystal (8 atoms): 8 s on 16 vCPUs (Intel Xeon).", "melt, quench and vibrations of the glass with PET-MAD, 6 runs (106 atoms): 945 to 2,847 s each on 4 vCPUs (AMD EPYC, Intel Xeon).", "r²SCAN relaxation of the glass in the DFT code, 6 runs (106 atoms): 215 to 670 s each on 16 vCPUs (AMD EPYC, Intel Xeon).", "levels of the glass in the DFT code, once with HSE06 and twice with dielectric-dependent PBE0, 6 runs (106 atoms): 436 to 1,176 s each on 16 vCPUs (AMD EPYC, Intel Xeon).", "melt and quench of the insulator on the channel with PET-MAD, 10 runs (279 atoms): 593 to 1,929 s each on 16 vCPUs (AMD EPYC, Intel Xeon).", "r²SCAN relaxation of the stack in the DFT code, 10 runs (375 atoms): 245 to 558 s each on 16 vCPUs (AMD EPYC, Intel Xeon)."]}